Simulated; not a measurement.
{"formula": "Co3O4", "space_group": "Fd-3m", "property": "the elastic constants, and the bulk, shear and Young's moduli", "method": {"name": "small strains, starting from the crystal as relaxed in r²SCAN+D4", "program": "our DFT code", "run_in": "r²SCAN+D4", "as_run": ["Our DFT code strained the relaxed crystal, in r²SCAN+D4."], "in_general": "The cell is strained slightly along each independent direction, its atoms are relaxed, and the elastic constants are read from the stresses, in the ground state's own method and magnetic order. The moduli are Hill's means for a dense polycrystal at 0 K. They say how a perfect crystal gives at first, and nothing of when it yields or breaks. Our DFT code, VASP or ABINIT gives the forces and stresses, and our own scripts fit the constants to them. Outside our DFT code they also relax the atoms, and they correct VASP's stress for its cutoff."}, "notes": ["Our DFT code strained the relaxed crystal, in r²SCAN+D4."], "values": {"bulk_modulus_in_GPa": 233, "shear_modulus_in_GPa": 89, "Young's_modulus_in_GPa": 238}, "structure": {"origin_choice": 2, "cell": {"a": 8.028}, "sites": [["Co", "8a", 0.125, 0.125, 0.125], ["Co", "16d", 0.5, 0.5, 0.5], ["O", "32e", 0.2632, 0.2632, 0.2632]], "relaxed_in": "r²SCAN+D4", "starting_structure": "a measured one from the Crystallography Open Database"}, "notes_on_the_results": {"notes": ["Elastic constants in GPa (atoms relaxed under strains of about 1%, averaged over magnetic domains): C₁₁ = 321, C₁₂ = 190, C₄₄ = 110.", "A polycrystal, by Hill's mean: bulk modulus 233 GPa, shear modulus 89.3 GPa, Young's modulus 238 GPa, Poisson's ratio 0.33.", "A scan of these strained cells with the program dftd4 found no sharp step in D4."]}, "run_times": {"this_calculation": ["Our DFT code, r²SCAN+D4 relaxation in a fixed cell for the elastic constants, 5 runs (28 atoms, 108 k-points, spin-polarised): from 50 s (3 steps) to 4.6 min (5 steps) on 16 vCPUs, summing to 15 min.", "dftd4, D4 dispersion coefficients under strain (28 atoms): 2 s on 4 vCPUs (AMD EPYC).", "Together these used 4.0 vCPU-hours."]}}